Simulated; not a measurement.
{"formula": "ScHf2Te4", "space_group": "C2/m", "property": "relaxed structure and formation energy", "method": {"name": "r²SCAN+rVV10", "program": "dft"}, "notes": ["A learned potential took the relaxation's first steps, and DFT finished it. No distortion of lower symmetry was looked for, except any that an order of spins or orbitals brings, so the crystal may be unstable against one.", "The values with spin–orbit coupling rest on a further run, with no atom moved. All the others leave it out.", "The hull is built from a list of measured and predicted phases of these elements, in the same method. Most of those were relaxed by a learned potential and then loosely by DFT, which in a few left the potential's cell as it was.", "In our tests the cohesive energies of 22 transition metals missed by 0.4 eV per atom on average, and a compound carries its elements' errors in proportion.", "The states at the Fermi level are averaged over about 0.1 eV.", "A label such as Te1 counts that element's sites, in the structure's order.", "The formation energy is relative to hcp Sc (ferromagnetic in r²SCAN+rVV10, unlike the real metal; the moments lower that metal by about 40 meV per Sc atom), hcp Hf and trigonal Te.", "Our list of phases has no other structure of this formula, so none was compared."], "structure": {"cell": {"a": 15.172, "b": 3.932, "c": 7.088, "beta": 117.11}, "sites": [["Sc", "2a", 0, 0, 0], ["Hf", "4i", 0.2505, 0, 0.2989], ["Te", "4i", 0.1071, 0, 0.4532], ["Te", "4i", 0.3635, 0, 0.033]], "relaxed_in": "r²SCAN+rVV10", "before_relaxation": {"source": "a calculated one from the Alexandria database", "space_group": "C2/m", "cell": {"a": 15.27, "b": 3.942, "c": 7.13, "beta": 116.95}, "sites": [["Sc", "2a", 0, 0, 0], ["Hf", "4i", 0.2504, 0, 0.3], ["Te", "4i", 0.1066, 0, 0.4535], ["Te", "4i", 0.363, 0, 0.0332]]}}, "values": {"formation_energy_eV_per_atom": -1.069, "energy_above_hull_meV_per_atom": 9, "cohesive_energy_eV_per_atom": 5.01, "band_gap_eV": 0.0, "states_at_fermi_level_per_eV_per_atom": 0.43, "unenhanced_sommerfeld_coefficient_mJ_per_K2_per_mol_of_atoms": 1.02, "density_g_per_cm3": 8.05, "volume_Å3_per_atom": 26.89, "magnetic_order": "none", "formation_energy_with_spin_orbit_eV_per_atom": -1.059, "band_gap_with_spin_orbit_eV": 0.0, "states_at_fermi_level_with_spin_orbit_per_eV_per_atom": 0.43, "dimensions_of_bonding": 3, "is_polar": false, "nearest_neighbours_Å": {"Hf–Te": 2.85, "Sc–Te": 2.86}, "neighbours": {"Sc": "6 Te (2 at 2.86 and 4 at 2.94 Å) and 2 Hf at 3.41 Å [ScTe₆ octahedron, angles 84 to 96°]", "Hf": "6 Te at 2.85 to 3.07 Å, 1 Sc at 3.41 Å and 2 Hf at 3.47 Å [HfTe₆ octahedron, angles 78 to 105°]", "Te1": "3 Hf (1 at 2.85 and 2 at 2.86 Å) and 1 Sc at 2.86 Å", "Te2": "2 Sc at 2.94 Å and 3 Hf (2 at 2.95 and 1 at 3.07 Å)"}, "shortest_distances_of_other_pairs_Å": {"Sc–Sc": 3.93}, "lowest_mixture_of_other_formulas": [{"formula": "Hf5Te8", "space_group": "C2/m", "share_of_atoms": 0.531, "formation_energy_eV_per_atom": -0.935, "structure_is_by_analogy": true}, {"formula": "Sc3Te4", "space_group": "Pbam", "share_of_atoms": 0.333, "formation_energy_eV_per_atom": -1.455, "structure_is_by_analogy": true}, {"formula": "Hf3Te2", "space_group": "I4/mmm", "share_of_atoms": 0.136, "formation_energy_eV_per_atom": -0.709, "structure_is_from": "the Materials Project"}], "energy_above_that_mixture_meV_per_atom": 9}, "notes_on_the_results": {"notes": ["Through its 6 Te, Sc shares faces with 2 Hf, edges with 2 Sc, and corners with 12 Hf. Through its 6 Te, Hf shares a face with 1 Sc, edges with 6 Hf, and corners with 6 Sc.", "No lower state came from starting with parallel or opposed spins."], "on_the_method": {"known_error": "On compounds with a large volume per atom in our tests, it missed measured formation enthalpies by 0.06 eV per atom and volumes by 1.7% on average. Its competing phases and elements may have used any of our builds. Put on one zero, their energies agreed within 0.13 meV per atom in nine of ten, but about one magnetic run in fifty ended in another state."}}, "run_times": {"relaxation_and_ground_state": ["The learned potential PET-MAD, first guess at the structure, which DFT may not use (7 atoms): 13 s on 4 vCPUs (AMD EPYC).", "r²SCAN+rVV10 single point, 5 runs (7 atoms): from 11 s (240 k-points, light settings) to 16 s (48 k-points, spin-polarised) on 4 vCPUs (AMD EPYC), summing to 67 s.", "r²SCAN+rVV10 single point, 9 runs: from 10 s (7 atoms, 200 k-points, spin-polarised, light settings) to 37 s (14 atoms, 120 k-points, spin-polarised, light settings) on 16 vCPUs (AMD EPYC), summing to 2.4 min.", "r²SCAN+rVV10 relaxation (7 atoms, 192 k-points, 6 steps): 18 s on 16 vCPUs (AMD EPYC).", "r²SCAN+rVV10 single point with band energies (7 atoms, 240 k-points, bands at 296 k-points): 13 s on 16 vCPUs (AMD EPYC).", "r²SCAN+rVV10 single point with density of states (7 atoms, 108 k-points, 864-point k-mesh for the density of states): 6 s on 16 vCPUs (AMD EPYC).", "r²SCAN+rVV10+SOC single point with density of states (7 atoms, 108 k-points, 864-point k-mesh for the density of states): 43 s on 16 vCPUs (AMD EPYC).", "Together these used 66 vCPU-minutes."]}}